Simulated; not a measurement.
{"property": "hyperfine couplings of a paramagnetic defect, as ESR and ENDOR would see them", "host": "wurtzite GaN", "formula": "GaN", "defect": "N on a site of Ga", "symbol": "N_Ga", "charge": -1, "spin_S": "1/2", "method": "Every coupling is calculated by DFT, and not measured, in the plane-wave PAW program VASP 6.6.1 (a patched build), with the tensors as in Szász, Hornos, Marsman and Gali (Phys. Rev. B 88, 075202). Each is under its method's name: the screened hybrid HSE06; DD-PBE0, an unscreened hybrid with a share of 1/ε∞ = 0.184 of exact exchange (with ε∞ from r²SCAN in our DFT code); the meta-GGA r²SCAN; or the GGA PBEsol. With less exact exchange a trapped carrier tends to spread further. The cell has 156 sites, on r²SCAN's lattice from our DFT code, with the Γ point alone, a cutoff of 405 eV and the PAW files Ga_d_GW and N. The starting structure and the spin came from an earlier search over sites, shapes and spins, in r²SCAN and HSE06 in our DFT code. HSE06 relaxed it at that spin, aiming at forces under 0.05 eV/Å. Each method was then made self-consistent at that one structure and spin, from HSE06's orbitals. To show the one k-point's error, which is probably smaller in the hybrids, PBEsol was also run on a 2×2×2 Monkhorst–Pack mesh. The contact term includes VASP's perturbative term for the core's polarisation at N, which VASP finds with a GGA's potential in every method. It leaves out the frozen core's polarisation at Ga. The calculation is scalar-relativistic, with no spin–orbit coupling, and so has no g shift and no orbital term. It has no vibrations either. Nuclear spins, moments and abundances are from EasySpin's table, after Stone (IAEA INDC(NDS)-0658 and 0650).", "lab_check": "For nuclei other than transition-metal guests' own, the method passed its check against 73 measured couplings of 45 centres: HSE06's median error in a coupling's size was 7%, with 65 within 30%. DD-PBE0's was 7%, r²SCAN's 10% and PBEsol's 19%. HSE06's median error in 16 measured quadrupole couplings' sizes was 8%, and 58 of 71 centres had the point group of their source's model. Signs weren't checked, and many of the measured values were read from abstracts or from others' tables. Another 8 measured centres have no finished calculation.", "known_error": "In tests in HSE06 on a few centres, the largest coupling of the atom with the most spin changed by up to 7% in a cell twice as large (5 centres, in SiC, AlN, Si₃N₄ and HfO₂), by up to 3% with a higher cutoff and finer grids (9 centres), and by under 1% when relaxed further (10). In the first two of those tests, weaker couplings changed by up to 11% and 6%. All of those were at the Γ point. For five more centres in smaller cells of InGaZnO₄, In₂O₃ and ZnO, three of them at a mean-value point, the higher cutoff and finer grids changed none by over 4%. In narrower gaps the spin reaches further, and the errors are larger: for Se⁺ in Si, in PBEsol, 512 sites on a mesh changed the nearest Si's coupling by about 20%, and a weaker one by over a factor of two. Each PAW file was tested on a few small radicals or free ions, against all-electron X2C in PySCF in the same functional, with the coupling's operator by our own code. Each isotope below has VASP's error in a for the worst test with s-like spin, and for the worst with pure p or d spin, whose a comes from polarisation alone, where there was such a test. Those errors are percentages of the all-electron HSE06 value, and a positive one lies on the side away from zero. With p or d spin, much of r²SCAN's and PBEsol's difference from HSE06 in a is this error in the core's treatment, so b and the atoms' spins compare the functionals more fairly. The field gradients weren't tested in that way. Quadrupole couplings of B, Zn, Ga, Ge and In may be somewhat off. Searching 47 defects again, with three times the random moves, found a state that was over 0.1 eV lower at 5 of their 154 stable charges (3%), all in oxides.", "definitions": "Couplings are for H = S·A·I, with the state's whole spin S, and include the sign of the isotope's magnetic moment. The isotropic part a is the contact term. The axial part b is half of the dipolar principal value of largest size, so an axial tensor has a + 2b along its axis and a − b across it. At g = 2, 28.0 MHz splits a line by 1 mT. Vzz is the electric field gradient's principal value of largest size, and η is |Vxx − Vyy|/|Vzz|. In the methods other than HSE06, b and Vzz are from the principal values whose axes lie nearest to HSE06's. An atom's spin is the net spin, in electrons, of all the space that is nearer to it than to any other atom, so a vacancy's is shared among its neighbours. The parts by angular momentum are those within its PAW sphere, which misses much of a diffuse orbital and can take in some of a neighbour's. Places are in Å from the defect's middle. They and the axes are in the Cartesian frame of the primitive cell below. A small v is a vacancy.", "structure_in_HSE06": {"in_words": "One N lies 0.55 Å from a 4-fold site of Ga, with 2 N at 1.46 Å.", "atoms_as_element_x_y_z_spin": ["N 0.00 0.00 0.00 0.69", "N 0.26 1.31 -0.59 0.06", "N -1.00 -0.87 -0.60 0.06", "N 2.23 -1.29 -0.62 0.05", "N 0.48 -0.27 2.69 0.01"]}, "spin_on_all_atoms_by_element": {"HSE06": {"Ga": 0.08, "N": 0.92}, "DD-PBE0": {"Ga": 0.09, "N": 0.91}, "r²SCAN": {"Ga": 0.09, "N": 0.91}, "PBEsol": {"Ga": 0.1, "N": 0.9}, "PBEsol on the mesh": {"Ga": 0.11, "N": 0.89}}, "isotopes": {"¹⁴N": {"I": "1", "γ/2π_MHz/T": 3.078, "Q_barn": 0.02044, "natural_abundance_percent": 99.632, "tests_on_radicals": {"with s-like spin": {"all_electron_a_in_HSE06_MHz": 127, "VASP's_error_percent": {"HSE06": 2, "r²SCAN": 13, "PBEsol": 5}}, "with pure p spin": {"all_electron_a_in_HSE06_MHz": 26.2, "VASP's_error_percent": {"HSE06": 6, "r²SCAN": 67, "PBEsol": 22}}, "VASP's_error_in_b_in_HSE06_percent": 3}}, "⁶⁹Ga": {"I": "3/2", "γ/2π_MHz/T": 10.248, "Q_barn": 0.171, "natural_abundance_percent": 60.108, "tests_on_radicals": {"with s-like spin": {"all_electron_a_in_HSE06_MHz": 1783, "VASP's_error_percent": {"HSE06": -1, "r²SCAN": -3, "PBEsol": 0}}, "with pure p spin": {"all_electron_a_in_HSE06_MHz": -310, "VASP's_error_percent": {"HSE06": 22, "r²SCAN": 31, "PBEsol": 5}}, "VASP's_error_in_b_in_HSE06_percent": -2}}}, "about_the_shells": "No symmetry was imposed on the runs. The approximate point group has those of the crystal's operations that keep the nearby atoms within 0.07 Å (0.2 Å in a flexible network, if its bonds match), and the main spins and their couplings within 15%, in HSE06 or on a mesh if one was run. Spins and tensors are averaged over it, since the supercell and its k-point often have less symmetry than the defect. Where they split like nuclei by more than that, the group found is too low. A shell is the nuclei of one element that lie about as far from the defect's middle and whose principal values match within about 5% of the largest, by symmetry or by chance. Its values are their mean, and its place, neighbours and axis are those of one of them. Only the defect's own atoms, those with the most spin and the most strongly coupled are given, and none that lies nearly as close to the defect's image in the next cell. The values are for one frozen structure, whose spin can be gathered on fewer atoms than ESR finds. A real centre that hops or tunnels between like distortions shows their average, and one on another of the host's sites may differ.", "approximate_point_group": "Cs", "shells": [{"nucleus": "¹⁴N", "count": 1, "role": "the defect's own and the one with the most spin in HSE06", "place_Å": "0.00 0.00 0.00", "neighbours": "2 N at 1.46 Å", "spin_on_each_atom": {"HSE06": 0.693, "DD-PBE0": 0.674, "r²SCAN": 0.668, "PBEsol": 0.597, "PBEsol on the mesh": 0.595}, "spin_in_its_sphere_in_HSE06": {"s": 0.025, "p": 0.504}, "isotropic_a_MHz": {"HSE06": 45.9, "DD-PBE0": 41.6, "r²SCAN": 66.1, "PBEsol": 30.1, "PBEsol on the mesh": 29.3}, "core's_part_of_a_in_HSE06_MHz": -40.2, "axial_b_MHz": {"HSE06": 40.6, "DD-PBE0": 39.6, "r²SCAN": 40.3, "PBEsol": 34.0, "PBEsol on the mesh": 34.1}, "principal_values_in_HSE06_MHz": [127, 5.94, 4.67], "axis_of_b_in_HSE06": "0.76 -0.44 -0.49", "quadrupole_coupling_eQVzz/h_MHz": {"HSE06": 4.56, "DD-PBE0": 4.54, "r²SCAN": 4.52, "PBEsol": 4.41, "PBEsol on the mesh": 4.45}, "η_in_HSE06": 0.35}, {"nucleus": "⁶⁹Ga", "count": 2, "place_Å": "-1.19 2.48 0.12", "from_the_nearest_atom_with_the_most_spin_Å": 2.75, "neighbours": "4 N at 1.92 to 1.99 Å", "spin_on_each_atom": {"HSE06": 0.023, "DD-PBE0": 0.024, "r²SCAN": 0.025, "PBEsol": 0.027, "PBEsol on the mesh": 0.027}, "spin_in_its_sphere_in_HSE06": {"s": 0.009, "p": 0.013, "d": 0.004}, "isotropic_a_MHz": {"HSE06": 176, "DD-PBE0": 181, "r²SCAN": 198, "PBEsol": 201, "PBEsol on the mesh": 204}, "axial_b_MHz": {"HSE06": 10.1, "DD-PBE0": 10.2, "r²SCAN": 10.3, "PBEsol": 10.3, "PBEsol on the mesh": 10.4}, "principal_values_in_HSE06_MHz": [196, 166, 165], "axis_of_b_in_HSE06": "0.83 -0.35 -0.43", "quadrupole_coupling_eQVzz/h_MHz": {"HSE06": 15.4, "DD-PBE0": 15.4, "r²SCAN": 14.9, "PBEsol": 15.2, "PBEsol on the mesh": 15.2}, "η_in_HSE06": 0.53}, {"nucleus": "⁶⁹Ga", "count": 2, "place_Å": "0.44 1.50 -2.55", "from_the_nearest_atom_with_the_most_spin_Å": 3.0, "neighbours": "4 N at 1.91 to 1.98 Å", "spin_on_each_atom": {"HSE06": 0.011, "DD-PBE0": 0.011, "r²SCAN": 0.011, "PBEsol": 0.012, "PBEsol on the mesh": 0.012}, "spin_in_its_sphere_in_HSE06": {"s": 0.003, "p": 0.006, "d": 0.002}, "isotropic_a_MHz": {"HSE06": 61.3, "DD-PBE0": 63.9, "r²SCAN": 68.3, "PBEsol": 73.9, "PBEsol on the mesh": 77.1}, "axial_b_MHz": {"HSE06": 4.73, "DD-PBE0": 4.78, "r²SCAN": 4.9, "PBEsol": 4.75, "PBEsol on the mesh": 4.72}, "principal_values_in_HSE06_MHz": [70.8, 56.8, 56.4], "axis_of_b_in_HSE06": "0.22 -0.22 0.95", "quadrupole_coupling_eQVzz/h_MHz": {"HSE06": 15.3, "DD-PBE0": 15.2, "r²SCAN": 14.9, "PBEsol": 14.6, "PBEsol on the mesh": 14.3}, "η_in_HSE06": 0.7}, {"nucleus": "¹⁴N", "count": 1, "place_Å": "2.23 -1.29 -0.62", "from_the_nearest_atom_with_the_most_spin_Å": 2.65, "neighbours": "3 Ga at 1.85 to 1.86 Å", "spin_on_each_atom": {"HSE06": 0.052, "DD-PBE0": 0.057, "r²SCAN": 0.063, "PBEsol": 0.083, "PBEsol on the mesh": 0.082}, "spin_in_its_sphere_in_HSE06": {"s": 0.005, "p": 0.036}, "isotropic_a_MHz": {"HSE06": 13.5, "DD-PBE0": 13.6, "r²SCAN": 15.8, "PBEsol": 14.5, "PBEsol on the mesh": 14.3}, "core's_part_of_a_in_HSE06_MHz": -2.55, "axial_b_MHz": {"HSE06": 2.83, "DD-PBE0": 3.04, "r²SCAN": 3.32, "PBEsol": 4.03, "PBEsol on the mesh": 3.98}, "principal_values_in_HSE06_MHz": [19.1, 10.6, 10.6], "axis_of_b_in_HSE06": "0.82 -0.48 -0.31", "quadrupole_coupling_eQVzz/h_MHz": {"HSE06": -2.15, "DD-PBE0": -2.1, "r²SCAN": -2.03, "PBEsol": -1.77, "PBEsol on the mesh": -1.8}, "η_in_HSE06": 0.23}, {"nucleus": "⁶⁹Ga", "count": 2, "place_Å": "2.00 2.34 0.11", "from_the_nearest_atom_with_the_most_spin_Å": 3.08, "neighbours": "4 N at 1.93 to 2.14 Å", "spin_on_each_atom": {"HSE06": 0.005, "DD-PBE0": 0.006, "r²SCAN": 0.005, "PBEsol": 0.007, "PBEsol on the mesh": 0.007}, "spin_in_its_sphere_in_HSE06": {"s": 0.001, "p": 0.001, "d": 0.001}, "isotropic_a_MHz": {"HSE06": 13.0, "DD-PBE0": 14.7, "r²SCAN": 14.2, "PBEsol": 24.4, "PBEsol on the mesh": 24.6}, "axial_b_MHz": {"HSE06": 1.58, "DD-PBE0": 1.65, "r²SCAN": 1.61, "PBEsol": 1.88, "PBEsol on the mesh": 1.94}, "principal_values_in_HSE06_MHz": [16.2, 11.5, 11.4], "axis_of_b_in_HSE06": "0.49 0.66 0.57", "quadrupole_coupling_eQVzz/h_MHz": {"HSE06": 24.2, "DD-PBE0": 24.1, "r²SCAN": 23.6, "PBEsol": 23.6, "PBEsol on the mesh": 23.3}, "η_in_HSE06": 0.76}, {"nucleus": "⁶⁹Ga", "count": 2, "place_Å": "3.64 -0.32 0.09", "from_the_nearest_atom_with_the_most_spin_Å": 3.65, "neighbours": "4 N at 1.85 to 1.97 Å", "spin_on_each_atom": {"HSE06": 0.0, "DD-PBE0": 0.0, "r²SCAN": 0.0, "PBEsol": 0.001, "PBEsol on the mesh": 0.001}, "spin_in_its_sphere_in_HSE06": {"d": 0.001}, "isotropic_a_MHz": {"HSE06": -9.29, "DD-PBE0": -9.57, "r²SCAN": -12.5, "PBEsol": -12.7, "PBEsol on the mesh": -11.9}, "axial_b_MHz": {"HSE06": -0.36, "DD-PBE0": -0.41, "r²SCAN": -0.43, "PBEsol": -0.65, "PBEsol on the mesh": -0.65}, "principal_values_in_HSE06_MHz": [-10.0, -9.04, -8.82], "axis_of_b_in_HSE06": "-0.06 -0.47 0.88", "quadrupole_coupling_eQVzz/h_MHz": {"HSE06": -28.9, "DD-PBE0": -28.5, "r²SCAN": -27.7, "PBEsol": -26.9, "PBEsol on the mesh": -27.0}, "η_in_HSE06": 0.13}, {"nucleus": "⁶⁹Ga", "count": 1, "place_Å": "2.09 -1.21 -2.47", "from_the_nearest_atom_with_the_most_spin_Å": 3.45, "neighbours": "4 N at 1.86 to 1.97 Å", "spin_on_each_atom": {"HSE06": 0.001, "DD-PBE0": 0.001, "r²SCAN": 0.001, "PBEsol": 0.002, "PBEsol on the mesh": 0.002}, "spin_in_its_sphere_in_HSE06": {"d": 0.001}, "isotropic_a_MHz": {"HSE06": -8.93, "DD-PBE0": -9.22, "r²SCAN": -11.7, "PBEsol": -12.4, "PBEsol on the mesh": -11.8}, "axial_b_MHz": {"HSE06": 0.42, "DD-PBE0": 0.5, "r²SCAN": 0.62, "PBEsol": 0.97, "PBEsol on the mesh": 0.93}, "principal_values_in_HSE06_MHz": [-9.66, -9.04, -8.08], "axis_of_b_in_HSE06": "0.86 -0.50 0.11", "quadrupole_coupling_eQVzz/h_MHz": {"HSE06": -27.3, "DD-PBE0": -26.9, "r²SCAN": -25.9, "PBEsol": -25.2, "PBEsol on the mesh": -25.2}, "η_in_HSE06": 0.11}, {"nucleus": "¹⁴N", "count": 2, "place_Å": "0.26 1.31 -0.59", "from_the_nearest_atom_with_the_most_spin_Å": 1.46, "neighbours": "1 N at 1.46 Å and 3 Ga at 1.98 to 2.14 Å", "spin_on_each_atom": {"HSE06": 0.057, "DD-PBE0": 0.059, "r²SCAN": 0.058, "PBEsol": 0.063, "PBEsol on the mesh": 0.061}, "spin_in_its_sphere_in_HSE06": {"p": 0.024}, "isotropic_a_MHz": {"HSE06": -1.33, "DD-PBE0": -1.38, "r²SCAN": 3.29, "PBEsol": -2.75, "PBEsol on the mesh": -2.13}, "core's_part_of_a_in_HSE06_MHz": -2.29, "axial_b_MHz": {"HSE06": 3.38, "DD-PBE0": 3.37, "r²SCAN": 3.23, "PBEsol": 3.23, "PBEsol on the mesh": 3.14}, "principal_values_in_HSE06_MHz": [5.42, -5.09, -4.33], "axis_of_b_in_HSE06": "0.77 -0.49 -0.41", "quadrupole_coupling_eQVzz/h_MHz": {"HSE06": 3.59, "DD-PBE0": 3.54, "r²SCAN": 3.6, "PBEsol": 3.28, "PBEsol on the mesh": 3.21}, "η_in_HSE06": 0.27}], "agreement_between_methods": {"about": "Each is against HSE06. The overlap is 1 − Σ|s − s′|/Σ(|s| + |s′|) over all atoms, and is 1 where their spins are the same. The counts and the mean are over the shells above that have a principal value of 5 MHz or more in HSE06, and the mean is of the changes' sizes, in the principal value whose axis lies nearest to that of HSE06's largest.", "DD-PBE0": {"overlap_of_the_atoms'_spins": 0.98, "shells_with_the_same_sign_of_a": "8 of 8", "same_strongest_shell": true, "mean_change_in_the_largest_principal_value_percent": 4}, "r²SCAN": {"overlap_of_the_atoms'_spins": 0.97, "shells_with_the_same_sign_of_a": "7 of 8", "same_strongest_shell": true, "mean_change_in_the_largest_principal_value_percent": 26}, "PBEsol": {"overlap_of_the_atoms'_spins": 0.9, "shells_with_the_same_sign_of_a": "8 of 8", "same_strongest_shell": true, "mean_change_in_the_largest_principal_value_percent": 32}}, "host_crystal": {"space_group": "P6_3mc", "primitive_cell_Å": ["3.1839 0.0000 0.0000", "-1.5920 2.7574 0.0000", "0.0000 0.0000 5.1846"], "supercell_matrix": [[3, -1, 1], [-2, -3, 2], [1, -2, -2]], "nearest_image_Å": 12.6}, "run_times": ["a rough start in PBEsol or PBEsol+U, an HSE06 relaxation, and the couplings in HSE06 and then in the three other methods, and in PBEsol on a mesh, in VASP (156 atoms): 5,005 s on 32 vCPUs (Intel Xeon)."]}